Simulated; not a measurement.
{"reaction": "RuCpMe(CO)2 → RuCp(CO)2 + Me", "what": "Loss of Me from dicarbonyl(cyclopentadienyl)(methyl)ruthenium as a radical, in the gas", "ligands": {"Cp": "cyclopentadienyl", "Me": "methyl", "CO": "carbonyl"}, "about": "Each species is calculated as one uncharged molecule in vacuum, in its lowest form found, whatever its form in a real solid, liquid or vapour. Molecules are chosen to fill series, and some have never been made.", "series": ["Loss of X from RuCp(CO)2X as a radical, in the gas"], "method": {"program": "The DFT code, in Gaussian basis sets, with all electrons and scalar relativity (X2C).", "structures": "Shapes, conformers and spins were searched with the learned potential OrbMol-v2. The lowest few of each spin were then relaxed in PBE0-D3(BJ), which also gave the harmonic vibrations. That used x2c-TZVPPall on C and H, and the energies' basis on other atoms.", "energies": "Single points on those structures, each with a search for lower electronic states, in x2c-TZVPPall (quadruple zeta from K on) with added diffuse functions, and with no counterpoise correction. Open shells are unrestricted, and so is a singlet where that lowers it. Each species has the spin that is lowest in ωB97M-V, which is the main method. ωB97M(2) is a double hybrid. Its second-order term can fail badly for a partly filled d shell, above all in the first row.", "CCSD(T)": "On restricted Hartree–Fock orbitals, in x2c-TZVPPall, plus MP2's change on going to x2c-QZVPPall with added diffuse functions. Hf to Hg instead have cc-pwCVTZ-PP and cc-pwCVQZ-PP, with core potentials. The valence is correlated, with any shells just under it, and the rest is frozen. It isn't extrapolated to a complete basis.", "thermal_terms": "An ideal gas at 1 bar, of rigid rotors with PBE0-D3(BJ)'s unscaled harmonic vibrations. The entropy of modes under about 100 cm⁻¹ is damped by Grimme's formula. Only one conformer counts, so entropies and free energies of floppy molecules are rough. All the methods share these terms, and the spin–orbit shift.", "charges_and_bond_orders": "Intrinsic charges and spin populations come from the DFT code's own form of intrinsic atomic orbitals, and bond orders are Wiberg–Mayer indices in similar orbitals.", "spin_orbit_coupling": "Its shift is that of self-consistent two-component PBE0, in a triple-zeta basis with spin–orbit core potentials on heavy atoms. A light degenerate radical has its first-order lowering instead, and a free F, Cl or Br atom has its hydride's shift plus that lowering (an atom's from the DFT code's built-in PBE atom)."}, "check_against_measurements": "This reaction counts as unchecked, as the check had too few cases like it. On 30 measured transition metals' bond enthalpies (nearly all to F, Cl or methyl, and none of them to Zr or Hf), ωB97M-V is off by a mean of 18 kJ/mol (4.8%), and passes the marks that were set beforehand.", "check_of_the_search": "Of 139 random reactions that were searched again, with 2.5 times the effort and other random starts, 0 of 263 species and 2 of 32 saddles came out over 4 kJ/mol lower. The largest fall in a barrier was 41 kJ/mol (13%). The reaction enthalpies moved by a mean of 0.1 kJ/mol (0.04%). That leaves out 1 whose repeat hadn't ended.", "products_less_reactants": {"enthalpy_at_298_K_kJ_per_mol": {"ωB97M-V": 231.5, "PBE0-D3(BJ)": 225.6, "r²SCAN-D4": 216.2, "ωB97M(2)": 246.2, "CCSD(T)": 239.6}, "agreement": "The 5 values agree on its sign. They span 30 kJ/mol, or 13% of ωB97M-V's.", "its_parts_kJ_per_mol": {"ωB97M-V electronic energy": 247.2, "spin–orbit shift": -0.2, "PBE0-D3(BJ) zero-point energy": -20.6, "heating to 298 K": 5.1}, "PBE0-D3(BJ)_entropy_at_298_K_J_per_mol_K": 165, "ωB97M-V_Gibbs_energy_at_1_bar_kJ_per_mol": {"298 K": 182, "500 K": 148, "700 K": 115}, "D3(BJ)_dispersion's_part_of_PBE0's_value_kJ_per_mol": 12.6}, "the_broken_bond_in_PBE0-D3(BJ)": {"ligand": "Me", "distances_Å": {"Ru–C": 2.134}, "bond_order": 0.71, "relaxed_force_constant_N_per_m": 196, "ligand's_intrinsic_charge_e": -0.23, "ligand's_Bader_charge_e": -0.22, "electronic_energy_to_part_the_unrelaxed_fragments_kJ_per_mol": 277, "their_relaxation_afterwards_kJ_per_mol": {"the rest": -2, "the ligand": -33}}, "ceilings_on_the_rate": {"method": "A rough ceiling, as no path was searched: the equilibrium constant, times the rate at which the two products would rejoin if every collision of hard spheres 5 Å across did so, and at most kT/h. A barrier to rejoining, a change of spin or the need to line up makes the real rate lower, perhaps by powers of ten. It's the forward rate alone, in the high-pressure limit, so a small molecule at a reactor's pressure can be far slower, and a surface far faster. The rates aren't checked against measurements, and an error of 10 kJ/mol changes one 8-fold at 300 °C. The methods share their entropies, whose error can be tenfold too, and isn't in the spread.", "200 °C": {"log10_of_the_rate_per_s": {"ωB97M-V": -6.9, "PBE0-D3(BJ)": -6.2, "r²SCAN-D4": -5.2, "ωB97M(2)": -8.5, "CCSD(T)": -7.8}, "spread_across_methods_in_powers_of_ten": 3.3, "in_ωB97M-V": {"set_by": "the products' parting", "ΔH_kJ_per_mol": 232, "log10_of_the_prefactor_of_exp(−ΔH/RT)_per_s": 18.7}}, "300 °C": {"log10_of_the_rate_per_s": {"ωB97M-V": -2.4, "PBE0-D3(BJ)": -1.9, "r²SCAN-D4": -1.0, "ωB97M(2)": -3.8, "CCSD(T)": -3.2}, "spread_across_methods_in_powers_of_ten": 2.7, "in_ωB97M-V": {"set_by": "the products' parting", "ΔH_kJ_per_mol": 231, "log10_of_the_prefactor_of_exp(−ΔH/RT)_per_s": 18.7}}, "400 °C": {"log10_of_the_rate_per_s": {"ωB97M-V": 0.7, "PBE0-D3(BJ)": 1.1, "r²SCAN-D4": 1.9, "ωB97M(2)": -0.4, "CCSD(T)": 0.1}, "spread_across_methods_in_powers_of_ten": 2.3, "in_ωB97M-V": {"set_by": "the products' parting", "ΔH_kJ_per_mol": 231, "log10_of_the_prefactor_of_exp(−ΔH/RT)_per_s": 18.6}}}, "species": [{"species": "RuCpMe(CO)2", "name": "dicarbonyl(cyclopentadienyl)(methyl)ruthenium", "formula": "C8H8O2Ru", "spin": "singlet", "spins_tried": ["singlet", "triplet", "quintet"], "starts_relaxed": {"by the learned potential": 38, "by DFT, until clearly higher": 5}, "in_PBE0-D3(BJ)": {"bonds_to_the_centre": [{"ligand": "Cp", "count": 1, "binds": "by 5 of its 5 possible donor atoms", "distances_Å": {"Ru–C": [2.262, 2.264, 2.265, 2.266, 2.269]}, "sum_of_those_bonds'_orders": 1.11, "ligand's_intrinsic_charge_e": -0.3}, {"ligand": "Me", "count": 1, "distances_Å": {"Ru–C": 2.134}, "bond_order": 0.71, "relaxed_force_constant_N_per_m": 196, "ligand's_intrinsic_charge_e": -0.23}, {"ligand": "CO", "count": 2, "distances_Å": {"Ru–C": 1.852}, "bond_order": 1.09, "relaxed_force_constant_N_per_m": 349, "ligand's_intrinsic_charge_e": -0.06}], "angles_degrees": {"C–Ru–C": [87, 90], "C–Ru–Cp": [119, 130]}, "centre's_charge_e": {"intrinsic": 0.65, "Bader": 0.78}, "dipole_moment_D": 3.34, "highest_filled_level_eV": -6.7, "orbital_gap_eV": 6.02, "zero_point_energy_kJ_per_mol": 365.3, "entropy_at_298_K_J_per_mol_K": 435, "strongest_harmonic_infrared_bands_[cm⁻¹,km/mol]": [[602, 51], [823, 58], [2067, 968], [2120, 789], [3047, 45]], "atoms_Å": "Ru 0.000 0.000 0.000; C -0.928 1.647 -1.242; C 0.437 1.991 -0.987; C 0.595 2.148 0.406; C -0.670 1.903 1.027; C -1.600 1.609 0.003; H -1.372 1.479 -2.210; H 1.207 2.115 -1.731; H 1.509 2.411 0.914; H -0.883 1.963 2.082; H -2.638 1.357 0.149; C -1.564 -1.415 0.323; H -2.079 -1.160 1.250; H -1.218 -2.445 0.396; H -2.269 -1.349 -0.507; C 0.939 -0.896 1.321; O 1.517 -1.436 2.148; C 0.662 -1.180 -1.265; O 1.065 -1.899 -2.058"}}, {"species": "RuCp(CO)2", "name": "dicarbonyl(cyclopentadienyl)ruthenium", "formula": "C7H5O2Ru", "spin": "doublet", "⟨S²⟩_in_ωB97M-V": 0.754, "spins_tried": ["doublet", "quartet"], "starts_relaxed": {"by the learned potential": 30, "by DFT, until clearly higher": 2}, "in_PBE0-D3(BJ)": {"bonds_to_the_centre": [{"ligand": "Cp", "count": 1, "binds": "by 5 of its 5 possible donor atoms", "distances_Å": {"Ru–C": [2.25, 2.25, 2.255, 2.255, 2.285]}, "sum_of_those_bonds'_orders": 1.26, "ligand's_intrinsic_charge_e": -0.31}, {"ligand": "CO", "count": 2, "distances_Å": {"Ru–C": 1.868}, "bond_order": 1.11, "relaxed_force_constant_N_per_m": 325, "ligand's_intrinsic_charge_e": -0.11}], "angles_degrees": {"C–Ru–C": [91], "C–Ru–Cp": [130]}, "centre's_charge_e": {"intrinsic": 0.53, "Bader": 0.66}, "centre's_intrinsic_spin_population": 0.71, "dipole_moment_D": 3.28, "highest_filled_level_eV": -5.73, "orbital_gap_eV": 3.01, "zero_point_energy_kJ_per_mol": 266.5, "entropy_at_298_K_J_per_mol_K": 405, "strongest_harmonic_infrared_bands_[cm⁻¹,km/mol]": [[534, 51], [561, 33], [821, 57], [2054, 1095], [2112, 932]], "atoms_Å": "Ru 0.000 0.000 0.000; C 1.070 -0.689 1.898; C -0.329 -0.823 2.074; C -0.803 -1.778 1.120; C 0.298 -2.203 0.345; C 1.460 -1.513 0.815; H 1.719 -0.037 2.462; H -0.925 -0.329 2.824; H -1.821 -2.116 1.014; H 0.270 -2.922 -0.457; H 2.464 -1.635 0.439; C 0.510 0.172 -1.789; O 0.810 0.211 -2.893; C -1.561 0.971 -0.332; O -2.553 1.508 -0.528"}}, {"species": "Me", "name": "methyl radical", "formula": "CH3", "smiles": "[CH3]", "spin": "doublet", "⟨S²⟩_in_ωB97M-V": 0.753}], "run_times": ["search over shapes, conformers and spins, with the learned potential OrbMol-v2, 3 runs (4 to 19 atoms): 14 to 199 s each on 4 vCPUs (AMD EPYC).", "PBE0-D3(BJ) relaxations and vibrations, in the DFT code, 2 runs (15 to 19 atoms): 591 to 636 s each on 8 vCPUs (AMD EPYC).", "single points in four functionals, with PBE0's charges and bond orders, in the DFT code, 2 runs (15 to 19 atoms): 165 to 328 s each on 8 vCPUs (AMD EPYC, Intel Xeon).", "PBE0-D3(BJ) relaxations and vibrations, in the DFT code (4 atoms): 14 s on 4 vCPUs (Intel Xeon).", "single points in four functionals, with PBE0's charges and bond orders, in the DFT code (4 atoms): 15 s on 4 vCPUs (AMD EPYC).", "PBE0 single points without and with spin–orbit coupling, in the DFT code, 2 runs (15 to 19 atoms): 19 to 89 s each on 8 vCPUs (AMD EPYC).", "CCSD(T) in a triple-zeta basis, and MP2 in a quadruple-zeta one, in the DFT code, 2 runs (15 to 19 atoms): 23 to 57 s each on one H200.", "PBE0 single points without and with spin–orbit coupling, in the DFT code (4 atoms): 3 s on 4 vCPUs (AMD EPYC).", "CCSD(T) in a triple-zeta basis, and MP2 in a quadruple-zeta one, in the DFT code (4 atoms): 4 s on 4 vCPUs (AMD EPYC).", "PBE0-D3(BJ) single points of the two unrelaxed fragments, in the DFT code (15 atoms): 10 s on 8 vCPUs (AMD EPYC)."]}